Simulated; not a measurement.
{"material": "amorphous Sn₆₃Zn₃₇ oxide", "family": "amorphous oxide semiconductors", "design": {"base": "Sn", "second": "Zn", "second_percent": 37, "third": null, "third_percent": 0, "fourth": null, "fourth_percent": 0}, "nominal_atomic_percent": {"O": 61.98, "Sn": 23.95, "Zn": 14.07}, "method": "The learned potential PET-MAD-S 1.6 cooled 6 melts of about 100 atoms (starting temperature 3300 to 3400 K) at 72 to 76 K/ps, with its pressure corrected to DFT's, to 45% of their starting temperature, and then to 300 K in a few ps. r²SCAN+rVV10 then relaxed each glass's atoms and volume at 0 K. Springs kept the hot anions from pairing. So fast a quench leaves more disorder than a real glass has, and the composition may really crystallise or unmix. VASP then calculated the cells in r²SCAN+rVV10 at one k-point, without spin. A cell counts as relaxed if no force is over 0.15 eV/Å. A learned potential proposes how the ions follow a strain or a field, and directions in which it slides are pinned. That can leave one cell's modulus a fifth too high. The moduli are Voigt's averages, an upper bound. Neighbours are counted within 1.32 times the cation's usual distance to its three nearest anions, and their means are over the cations. The mean bond length averages each kind of bond's median. The formation energy is from the elements' crystals and molecules, whose runs had their own cutoff and k-meshes, with no correction. The electrons' responses are plain r²SCAN's. ε∞ is from our DFT code, by perturbation theory on a 3×3×3 mesh, with the cells as VASP had relaxed them. The ions' part of κ is VASP's, with Born charges from a finite field at one k-point. The spectrum is VASP's, of independent electrons on a 3×3×3 mesh, with the empty bands raised by HSE06's shift. Tauc's line is fitted where α is 30,000 to 200,000 per cm, and no gap is given where it ends well below the cells' lowest transitions. The index is at 633 nm, from our DFT code's ε∞, with that spectrum's dispersion.", "check_against_measurements": {"summary": "Against measurements on dense films and bulk glasses of oxides and oxynitrides, this method's mean error, and its root-mean-square error in a change, were: density 1% low and 5% (45 cases); Young's modulus 18% low and 21% (29 cases); index 1% high and 3% (34 cases); dielectric constant κ 3% low and 37% (76 cases); Tauc gap 13% low and 23% (31 cases, and 1 with no value). Over amorphous materials of all sorts, they were 1% high and 2% for 50 bond lengths, and 1% high and 13% for 53 coordination numbers. No formation energy or thermal conductivity was compared. Those cases had ε∞ from VASP's finite field at one k-point, so the index and κ with our DFT code's ε∞ haven't been compared with measurements.", "properties": {"density": {"bar": "met", "least_change_taken_as_resolved": "12%"}, "Young's modulus": {"bar": "missed, with an error in a change of 21% (23% among films), against a bar of 11% and 64% for predicting no change", "least_change_taken_as_resolved": "26%"}, "refractive index": {"bar": "missed, with an error in a change of 4.1% among films, against a bar of 3.5% and 19% for predicting no change", "least_change_taken_as_resolved": "7%"}, "dielectric constant κ": {"bar": "missed, with an error in a change of 37% (45% among films), against a bar of 15% and 90% for predicting no change", "least_change_taken_as_resolved": "57%"}, "mean bond length": {"bar": "missed, with an error in a change of 2.7% among films, against a bar of 2% and 22% for predicting no change", "least_change_taken_as_resolved": "4%"}, "mean coordination number": {"bar": "missed, with an error in a change of 13% (15% among films), against a bar of 10% and 69% for predicting no change", "least_change_taken_as_resolved": "17%"}}}, "density_g_per_cm3": {"mean": 6.304, "standard_error": 0.047, "cells": 6}, "youngs_modulus_gpa": {"mean": 117.119, "standard_error": 3.213, "cells": 6}, "refractive_index": {"mean": 2.129, "standard_error": 0.017, "cells": 4}, "static_dielectric_constant": {"mean": 14.754, "standard_error": 0.651, "cells": 4}, "mean_coordination": {"mean": 5.355, "standard_error": 0.048, "cells": 6}, "mean_bond_length_angstrom": {"mean": 2.049, "standard_error": 0.005, "cells": 6}, "formation_energy_ev_per_atom": {"mean": -1.707, "standard_error": 0.004, "cells": 6}, "reuss_lower_bound_on_youngs_modulus_gpa": 107.296, "neighbours": {"O": {"Sn": {"number": 2.274, "median_distance_angstrom": 2.068}, "Zn": {"number": 1.008, "median_distance_angstrom": 2.006}}, "Sn": {"O": {"number": 5.875, "median_distance_angstrom": 2.068}}, "Zn": {"O": {"number": 4.464, "median_distance_angstrom": 2.006}}}, "notes_on_the_results": {"remarks": ["HSE06's highest filled and lowest empty levels at Γ, which may be a defect's, lie 2.40, 2.36, 2.19, 1.82 eV apart in the cells. It puts the six levels on each side of the gap 1.19 eV further apart, on average, than r²SCAN does.", "No Tauc gap is given, since the fitted line ends below the cells' lowest transitions.", "The cells' own indices are 2.087, 2.120, 2.140, 2.167, and those cells' mean density is 6.337 g/cm³.", "These cells' mean spectrum absorbs at the index's wavelength (α is about 1,000 cm⁻¹), so that figure is the real part."]}, "run_times": ["melt and quench on the learned potential PET-MAD-S 1.6 (100 atoms): 3,950 s on 16 vCPUs (AMD EPYC).", "r²SCAN response to a field in our DFT code, 4 runs (100 atoms): 28 to 31 s each on one H100."]}